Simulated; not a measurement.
{"formula": "Tl2MoCl6", "space_group": "I4/mmm", "property": "altermagnetism and spin splitting", "method": {"name": "r²SCAN+U+rVV10 (U = 2.7 eV on Mo)", "program": "dft", "known_error": "Its classing of a given order agreed with a second analysis for all 137 antiferromagnets in our tests, so it is as sure as the calculated order and structure."}, "notes": ["The values leave out spin–orbit coupling.", "The remaining notes are on the crystal's structure and ground state.", "r²SCAN+U+rVV10 can choose the wrong magnetic order, or give one to a crystal that really has none.", "With a U, an order of the d orbitals can distort a crystal far more than it really does."], "caution": "The crystal's structure or ground state is in some doubt; see the notes after the results.", "values": {"is_altermagnet": false, "largest_spin_moment_within_a_sphere_μB": 1.42}, "structure": {"cell": {"a": 6.79, "c": 10.158}, "sites": [["Tl", "4d", 0, 0.5, 0.25], ["Mo", "2a", 0, 0, 0], ["Cl", "4e", 0, 0, 0.2392], ["Cl", "8h", 0.247, 0.247, 0]], "relaxed_in": "r²SCAN+U+rVV10 (U = 2.7 eV on Mo)", "starting_structure": "a calculated one from the Materials Project"}, "ground_state": {"method": "r²SCAN+U+rVV10", "program": "dft", "energy_above_hull_meV_per_atom": 0, "magnetic_order": "antiferromagnetic"}, "notes_on_the_results": {"notes": ["In the calculated order, spins are parallel out to 6.79 Å, and opposed in all of the Mo–Mo pairs at 6.99 Å and in none at 9.60 Å. The real crystal's pattern can be another.", "It isn't an altermagnet, since a translation takes one spin's atoms to the other's, which makes the two spins' bands the same at every k-point. None of the orders that were searched is one.", "The remaining notes are on the crystal's structure and ground state.", "The crystal's relaxation began in space group Fm-3m with 9 atoms in the primitive cell, and didn't keep that symmetry.", "The gap in r²SCAN+U+rVV10 may be too narrow, but a U on Mo or W can also open a gap in a crystal that is really a metal."]}}